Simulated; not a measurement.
{"formula": "Li2IrO3", "space_group": "C2/m", "property": "the optical frequencies, with the atoms that move in each", "method": {"name": "lattice dynamics at Γ, starting from the crystal as relaxed in r²SCAN+rVV10", "program": "our DFT code", "run_in": "r²SCAN+rVV10", "as_run": ["Our DFT code calculated the vibrations at Γ from displacements in r²SCAN+rVV10, for the relaxed crystal, in its magnetic order and averaged over that order's domains."], "in_general": "The harmonic frequencies at the zone centre of the primitive cell are calculated in the ground state's own method and magnetic order, for a metal or an insulator. They leave out the longitudinal shift, anharmonicity and the rest of the zone, so they can't show that a crystal is stable. Against 15 or more crystals' measurements, r²SCAN's and HSE06's highest frequency was typically 2 or 3% off, more if soft. Our DFT code gives the force constants, or VASP the forces on displaced atoms, from which our own scripts take them. The scripts impose the crystal's symmetry and the acoustic sum rule, and find the modes."}, "notes": ["Our DFT code calculated the vibrations at Γ from displacements in r²SCAN+rVV10, for the relaxed crystal, in its magnetic order and averaged over that order's domains."], "values": {"lowest_optical_vibration_at_Γ_in_cm⁻¹": 170, "highest_vibration_at_Γ_without_the_longitudinal_shift_in_cm⁻¹": 631}, "structure": {"cell": {"a": 5.033, "b": 8.837, "c": 5.072, "beta": 109.01}, "sites": [["Li", "2a", 0, 0, 0], ["Li", "2d", 0, 0.5, 0.5], ["Li", "4g", 0, 0.343, 0], ["Ir", "4h", 0, 0.1701, 0.5], ["O", "4i", 0.2349, 0, 0.7331], ["O", "8j", 0.2498, 0.1697, 0.2598]], "relaxed_in": "r²SCAN+rVV10", "starting_structure": "a calculated one from the Open Quantum Materials Database"}, "notes_on_the_results": {"notes": ["Optical vibrations at Γ in cm⁻¹, each with the element that has the largest share of its kinetic energy: 170 (91% Ir), 190 (87% Ir), 204 (88% Ir), 219 (95% Li), 223 (94% Li), 252 (70% Li), 292 (90% O), 307 (74% O), 311 (95% Li), 311 (86% O), 319 (89% Li), 341 (99% Li), 346 (87% O), 348 (81% O), 350 (83% Li), 353 (96% Li), 367 (78% Li), 401 (80% Li), 406 (99% O), 408 (86% Li), 436 (86% Li), 464 (91% O), 484 (90% O), 505 (83% O), 510 (77% O), 515 (86% O), 523 (87% O), 529 (95% O), 541 (90% O), 543 (100% O), 557 (100% O), 558 (69% O), 631 (100% O). In a polar crystal these are the transverse frequencies.", "Each element's frequency in cm⁻¹, if one of its atoms moved in every primitive cell, all in step, with the other atoms held, as a root mean square over sites and directions: Li 347, Ir 228 and O 459. The root mean square of all the frequencies at Γ, with the three acoustic ones as zero, is 393 cm⁻¹."]}, "run_times": {"this_calculation": ["Our DFT code, r²SCAN+rVV10 finite-difference Γ-point phonons with their ground state (24 atoms, 216 k-points, spin-polarised): 2.3 h on 16 vCPUs (AMD EPYC)."]}}